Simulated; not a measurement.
{"formula": "Ce2NpHfN4", "space_group": "P2/m", "property": "magnetic ground state among collinear orders", "method": {"name": "r²SCAN", "program": "dft", "known_error": "On compounds of Ce, Yb and the actinides in our tests, it told rightly whether a magnet has a net moment or is an antiferromagnet in 29 of 41, and gave moments to 30 of 43 that have no magnetic order."}, "notes": ["The moments are spins alone, and a site's is that within a sphere whose radius is about 0.4 of its atom's shortest bond.", "A label such as Ce1 counts that element's sites, in the structure's order.", "The values with spin–orbit coupling rest on a further run, with no atom moved and the spins started along c. All the others leave it out. A small change in an actinide's spin doesn't show that the coupling matters little.", "r²SCAN leaves the 4f electron of trivalent Ce at the Fermi level, which can make an insulator a metal. A partly filled 4f shell has several states in r²SCAN, and a calculation can end in one that is up to 0.1 eV per atom above the lowest.", "A partly filled 5f shell has several states in r²SCAN, and a calculation can end in one that is up to 0.1 eV per atom above the lowest, with another gap and another ranking of the magnetic orders. In our tests, r²SCAN's volumes for metals with moments on uranium, plutonium or americium ran from 6% too small to 15% too large.", "The moments on neptunium are the spins alone, without the orbital moment, which opposes the spin and is usually as large or larger. The real moments on neptunium, and their order, may be quite different, and in many such metals they vanish.", "DFT can miss strong correlation in the 5f bands of neptunium, so the real states at the Fermi level may be quite different.", "r²SCAN can give a metal moments that are too large, or that the real one lacks, and can choose the wrong order.", "The moment on Ce is the spin alone, without the orbital moment, which opposes the spin and is usually larger."], "caution": "Some of these results are doubtful; see the notes after them.", "values": {"magnetic_order": "antiferromagnetic", "kind_of_order_is_decided_in_this_method": true, "net_moment_μB_per_formula_unit": 0.0, "site_moments_μB": {"Ce1": [0.6, -0.6], "Ce2": [0.32, -0.32], "Np": [2.6, -2.6], "N2": [0.04, -0.04]}, "with_spin_orbit": {"sizes_of_spin_moments_μB": {"Ce": {"from": 0.24, "to": 0.55}, "Np": 2.41}}, "without_it_on_the_same_k_points": {"sizes_of_spin_moments_μB": {"Ce": {"from": 0.31, "to": 0.59}, "Np": 2.61}}, "list_of_orders": [{"order": "the ground state's order (spins opposed in all of the Np–Np pairs at 3.40 Å, none at 5.96 Å, none at 6.04 Å and half of the Ce1–Ce2 pairs at 3.43 Å)", "energy_meV_per_magnetic_atom": -5.9}, {"order": "spins opposed in none of the Np–Np pairs at 3.40 Å, all at 5.96 Å, all at 6.04 Å and half of the Ce1–Ce2 pairs at 3.43 Å", "energy_meV_per_magnetic_atom": -3.8}, {"order": "spins opposed in all of the Np–Np pairs at 3.40 Å, all at 5.96 Å and none at 6.04 Å (0.6 μB on only half of the Ce)", "energy_meV_per_magnetic_atom": -2.4}, {"order": "parallel spins", "energy_meV_per_magnetic_atom": 0}]}, "structure": {"cell": {"a": 5.955, "b": 3.412, "c": 6.033, "beta": 108.51}, "sites": [["Ce", "1a", 0, 0, 0], ["Ce", "1e", 0.5, 0.5, 0], ["Np", "1f", 0, 0.5, 0.5], ["Hf", "1g", 0.5, 0, 0.5], ["N", "2m", 0.2605, 0, 0.7227], ["N", "2n", 0.2756, 0.5, 0.2847]], "relaxed_in": "r²SCAN", "starting_structure": "a calculated one from the Alexandria database"}, "ground_state": {"method": "r²SCAN", "program": "dft", "energy_above_hull_meV_per_atom": 11}, "notes_on_the_results": {"notes": ["By their coarse meshes of k-points, the list's energies can be several meV off.", "Np spins are opposed in all of the Np–Np pairs at 3.41 Å. Ce spins are opposed in all of the Ce1–Ce1 pairs at 3.41 Å. The spins form (010) layers 1.7 Å apart, two up and two down.", "This is the lowest state found from 15 collinear starts. The list's distances and energies, per magnetic atom, are from rougher runs with fewer k-points, on the structure relaxed from parallel spins. With the two compared states relaxed and with the full k-points, this state lies 6.6 meV per magnetic atom below parallel spins. The list leaves out further states, from −2.2 up. The atoms that count as magnetic here are half of the Ce and all of the Np."]}}